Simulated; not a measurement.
{"formula": "Ga4Sb3As", "space_group": "P-43m", "property": "point defect", "of": {"defect": "As on Sb's site"}, "method": {"name": "r²SCAN+rVV10 supercell at one k-point, searched from several starting structures in PBEsol, corrected for its size, and set against HSE06's band edges", "program": "VASP 6.6.1, with our DFT code for the band edges and the permittivity, and pydefect 0.10.1 for the correction", "known_error": "This sort of defect wasn't checked systematically, but donors' levels deeper than 0.1 eV were 0.4 eV from measured ones on average, and anion vacancies' 0.6 eV; formation energies were 0.5 eV off for Schottky and Frenkel pairs, nearly all in halides, and a like calculation of neutral oxygen vacancies was 0.8 eV off."}, "notes": ["Charges from +2 to −2 were calculated, in a supercell of 48 atoms whose images lie 10.4 Å apart. There, at one mean-value k-point, away from Γ, VASP relaxed 14 defect structures with PBEsol, and then, with r²SCAN+rVV10, the best at each charge that the defect held. A relaxation stops, often at its first step in the second functional, once it is predicted to gain under 4 meV more in the first or 8 meV in the second, and that gain is counted. One that runs out of steps may have up to 50 meV left. The size correction (after Kumagai and Oba) uses a static permittivity of 14.5, from our DFT code's perturbation theory with r²SCAN. That functional gives this crystal a direct gap of only 0.37 eV, so the permittivity is a rough one, from a coarse k-mesh that avoids the points of high symmetry.", "An electron that might trap itself beside it wasn't sought. Only the nearest neighbours are listed, so longer bonds may be left out.", "The remaining notes are on the crystal's structure and ground state.", "With spin–orbit coupling a gap in r²SCAN+rVV10 is usually too narrow, so it needn't be nearer the real one than the gap without."], "caution": "Some of these results are doubtful; see the notes after them.", "values": {"host_band_gap_eV": 0.47, "stable_charges": [0], "transition_levels": [], "formation_energy_with_fermi_level_at_valence_band_top_eV": {"0": 0.01}, "formation_energy_with_fermi_level_in_mid_gap_eV": 0.01, "growth_for_these_energies": {"favours_the_defect": "most", "chemical_potentials_from_elements_at_0_K_eV": {"As": -0.47, "Sb": 0.0}, "in_equilibrium_with": ["the phases into which the crystal would decompose, in its place", "solid GaAs from the Materials Project"]}}, "structure": {"cell": {"a": 5.993}, "sites": [["Ga", "4e", 0.241, 0.241, 0.241], ["Sb", "3c", 0, 0.5, 0.5], ["As", "1a", 0, 0, 0]], "relaxed_in": "r²SCAN+rVV10", "starting_structure": "an ordered model of a disordered alloy, made by putting other elements into a structure from the Materials Project or the Crystallography Open Database and relaxing it with the learned potential PET-OMat"}, "ground_state": {"method": "r²SCAN+rVV10", "program": "our DFT code", "energy_above_hull_meV_per_atom": 24, "magnetic_order": "none"}, "notes_on_the_results": {"notes": ["Aligned by the mean electrostatic potential, HSE06's valence-band top lies 0.14 eV below r²SCAN+rVV10's, and its conduction-band bottom 0.23 eV above r²SCAN+rVV10's, whose gap is 0.10 eV with the supercell's settings. Spin–orbit coupling is left out, and may narrow that gap by up to a few tenths of an eV. Unless it is said below, a deep level stays put while those edges move, so its depth changes by that edge's shift.", "The defect is neutral at every Fermi level, with no level in the gap.", "At a charge of 0, it has 4 Ga at 2.49 Å, where Sb had 4 Ga at 2.63 Å.", "These energies put the crystal 24 meV per atom above its competing phases of other formulas, which is within the functional's error, so it is taken as level with them, which narrows the chemical potentials' range or fixes them.", "With the Fermi level at the valence-band top, the formation energy is 5.29 eV at a charge of +2 and 5.00 eV at +1. By these runs those charges are never stable, and in a larger cell the defect may not keep them.", "The remaining notes are on the crystal's structure and ground state.", "In r²SCAN+rVV10, a gap as narrow as this crystal's is often half the real one, or less."]}, "run_times": {"this_property": ["Our DFT code, r²SCAN single point, 2 runs (8 atoms): 6 s (54 k-points) and 9 s (256 k-points) on 4 vCPUs (AMD EPYC).", "Our DFT code, r²SCAN single point with band energies, 4 runs (8 atoms): from 7 s (108 k-points, bands at 3 k-points) to 15 s (108 k-points, bands at 51 k-points) on 4 vCPUs (AMD EPYC), summing to 39 s.", "Our DFT code, HSE06 single point with band energies, 2 runs (8 atoms, 5×5×5 k-mesh): 58 s (bands at 3 k-points) and 59 s (bands at 1 k-point) on 16 vCPUs (AMD EPYC).", "Our DFT code, r²SCAN DFPT permittivity and Born charges with their ground state (8 atoms, 54 k-points): 1.9 min on 4 vCPUs (AMD EPYC).", "Our DFT code, r²SCAN DFPT Γ-point phonons with their ground state (8 atoms, 54 k-points): 10 min on 4 vCPUs (AMD EPYC).", "pydefect, finite-size charge corrections, 14 runs: 2 s each on 4 vCPUs, summing to 28 s.", "Its runs, timed or not, include those on the perfect crystal, and any on an element, but not those behind its hull of competing phases."]}}